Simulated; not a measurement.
{"formula": "Ca7Sn3O2", "space_group": "Cmmm", "property": "relaxed structure and formation energy", "method": {"name": "r²SCAN", "program": "dft", "known_error": "On alloys and other crystals with few anions or none in our tests, it missed measured formation enthalpies by 0.05 eV per atom and volumes by 1.5% on average. Its competing phases and elements may have used one too. Put on one zero, their energies agreed within 0.13 meV per atom in nine of ten, but about one magnetic run in fifty ended in another state."}, "notes": ["A learned potential took the relaxation's first steps, and DFT finished it. No distortion of lower symmetry was looked for, except any that an order of spins or orbitals brings, so the crystal may be unstable against one.", "The values with spin–orbit coupling rest on a further run, with no atom moved. All the others leave it out.", "The hull is built from a list of measured and predicted phases of these elements, in the same method. Most of those were relaxed by a learned potential and then loosely by DFT, which in a few left the potential's cell as it was.", "The states at the Fermi level are averaged over about 0.1 eV.", "A label such as Ca1 counts that element's sites, in the structure's order.", "The formation energy is relative to fcc Ca, grey Sn and O₂ molecules.", "Our list of phases has no other structure of this formula, so none was compared."], "structure": {"cell": {"a": 4.835, "b": 24.524, "c": 4.754}, "sites": [["Ca", "2a", 0, 0, 0], ["Ca", "4i", 0, 0.1991, 0], ["Ca", "4i", 0, 0.4003, 0], ["Ca", "4j", 0, 0.0967, 0.5], ["Sn", "2c", 0.5, 0, 0.5], ["Sn", "4j", 0, 0.3062, 0.5], ["O", "4i", 0, 0.098, 0]], "relaxed_in": "r²SCAN", "before_relaxation": {"source": "a calculated one from the Alexandria database", "space_group": "Cmmm", "cell": {"a": 4.861, "b": 24.71, "c": 4.787}, "sites": [["Ca", "2a", 0, 0, 0], ["Ca", "4i", 0, 0.1993, 0], ["Ca", "4i", 0, 0.4002, 0], ["Ca", "4j", 0, 0.0968, 0.5], ["Sn", "2c", 0.5, 0, 0.5], ["Sn", "4j", 0, 0.3054, 0.5], ["O", "4i", 0, 0.0981, 0]]}}, "values": {"formation_energy_eV_per_atom": -1.541, "energy_above_hull_meV_per_atom": 90, "cohesive_energy_eV_per_atom": 4.04, "band_gap_eV": 0.0, "states_at_fermi_level_per_eV_per_atom": 0.34, "unenhanced_sommerfeld_coefficient_mJ_per_K2_per_mol_of_atoms": 0.8, "density_g_per_cm3": 3.94, "volume_Å3_per_atom": 23.49, "magnetic_order": "none", "formation_energy_with_spin_orbit_eV_per_atom": -1.542, "band_gap_with_spin_orbit_eV": 0.0, "states_at_fermi_level_with_spin_orbit_per_eV_per_atom": 0.34, "dimensions_of_bonding": 3, "is_polar": false, "nearest_neighbours_Å": {"Ca–O": 2.38, "Ca–Sn": 3.31}, "neighbours": {"Ca1, Ca3 and Ca4": "2 O at 2.38 to 2.42 Å (178 to 180° apart), 8 Ca at 3.36 to 3.46 Å and 4 Sn at 3.31 to 3.41 Å", "Ca2": "1 O at 2.48 Å, 6 Sn (4 at 3.39 and 2 at 3.54 Å) and 6 Ca (2 at 3.43, 2 at 3.46 and 2 at 3.48 Å)", "Sn1": "12 Ca (8 at 3.39 and 4 at 3.41 Å) [cuboctahedron]", "Sn2": "10 Ca (2 at 3.31, 6 at 3.39 and 2 at 3.54 Å) and 2 Sn at 3.67 Å", "O": "6 Ca at 2.38 to 2.48 Å [OCa₆ octahedron]"}, "lowest_mixture_of_other_formulas": [{"formula": "Ca3SnO", "space_group": "Pm-3m", "share_of_atoms": 0.833, "formation_energy_eV_per_atom": -1.807, "structure_is_from": "the Materials Project"}, {"formula": "CaSn", "space_group": "Cmcm", "share_of_atoms": 0.167, "formation_energy_eV_per_atom": -0.75, "structure_is_from": "the Materials Project"}], "energy_above_that_mixture_meV_per_atom": 90}, "notes_on_the_results": {"notes": ["No lower state came from starting with parallel or opposed spins."]}, "run_times": {"relaxation_and_ground_state": ["The learned potential PET-MAD, first guess at the structure, which DFT may not use (12 atoms): 29 s on 4 vCPUs (Intel Xeon).", "r²SCAN single point, 11 runs: from 6 s (12 atoms, 120 k-points, light settings) to 46 s (24 atoms, 80 k-points, spin-polarised, light settings) on 4 vCPUs, summing to 4.5 min.", "r²SCAN single point (24 atoms, 60 k-points, spin-polarised, light settings): 9 s on 16 vCPUs (AMD EPYC 9R45).", "r²SCAN relaxation (12 atoms, 128 k-points, 6 steps): 61 s on 4 vCPUs (Intel Xeon Platinum 8259CL).", "r²SCAN single point with band energies (12 atoms, 160 k-points, bands at 150 k-points): 15 s on 16 vCPUs (AMD EPYC).", "r²SCAN single point with density of states (12 atoms, 60 k-points, 480-point k-mesh for the density of states): 15 s on 16 vCPUs (AMD EPYC).", "r²SCAN+SOC single point with density of states (12 atoms, 60 k-points, 480-point k-mesh for the density of states): 35 s on 16 vCPUs (AMD EPYC).", "Together these used 44 vCPU-minutes."]}}